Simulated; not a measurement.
{"formula": "Sc3BO6", "space_group": "Cmc2_1", "property": "phonon spectrum", "method": {"name": "harmonic phonons by finite displacements in r²SCAN", "program": "The DFT code for the forces and phonopy 4.13 for the interpolation, with our own scripts for the force constants and sums", "known_error": "In our tests of r²SCAN on insulators without moments, the highest optical frequency at Γ, without any longitudinal shift, was typically 1.3% from the measured one (91 crystals) and the entropy at 298 K 1.2% (62), with nine in ten within about 6 and 4%, but one soft polar mode was 30% too low."}, "notes": ["The force constants are from frozen waves at 6 distinct wavevectors, on a superlattice that is at least 9 Å across.", "The LO–TO splitting is from Born charges and ε∞ found by perturbation theory with r²SCAN.", "The optical frequencies at Γ are without the shift of the longitudinal modes.", "On a superlattice under 10 Å across the displacements may be off by 5% or more, since it has few of the long waves on which they rest.", "The sums over the modes are given whether or not the crystal survives to each temperature, and leave out anharmonicity and thermal expansion.", "An instability between the calculated wavevectors could be missed, as could a weak one to a uniform strain.", "The Debye temperature is that of a Debye spectrum with the same mean frequency, and can lie far from the usual one, which rests on the sound waves.", "The dispersion's lines are in the reciprocal axes of the conventional cell, and run from Γ up to the wave that doubles the primitive cell. A point with * is interpolated, which is least sure for the lowest branches, and can make a real mode imaginary. At ζ = 0 the longitudinal modes have their shift for that direction. On a superlattice under 10 Å across, a low mode with * can be off by half or more, as one was in our test of HfVGe.", "Wavevectors q are in the reciprocal axes of the conventional cell. After ≡ comes the shortest equivalent one.", "The remaining notes are on the crystal's structure and ground state.", "The gap in r²SCAN is typically 20 to 30% too narrow, by our tests."], "structure": {"cell": {"a": 8.159, "b": 10.212, "c": 4.84}, "sites": [["Sc", "4a", 0, 0.1021, 0], ["Sc", "8b", 0.1903, 0.3933, 0.0569], ["B", "4a", 0, 0.3044, 0.6066], ["O", "4a", 0, 0.2942, 0.3001], ["O", "4a", 0, 0.4411, 0.72], ["O", "8b", 0.1447, 0.24, 0.742], ["O", "8b", 0.1617, 0.0198, 0.281]], "relaxed_in": "r²SCAN", "starting_structure": "a calculated one from the Alexandria database"}, "values": {"has_imaginary_modes": false, "highest_frequency_cm-1": 982, "optical_frequencies_at_gamma_cm-1": [155, 159, 185, 202, 207, 215, 231, 240, 248, 259, 263, 273, 284, 285, 295, 298, 299, 321, 324, 326, 347, 357, 360, 373, 377, 382, 392, 395, 405, 416, 424, 440, 456, 467, 470, 470, 492, 496, 525, 546, 580, 615, 628, 648, 660, 665, 685, 715, 750, 800, 807, 818, 840, 856, 898, 899, 899], "highest_longitudinal_frequency_at_gamma_cm-1": 982, "frequencies_at_zone_boundary_cm-1": {"q = (1, 0, 0) ≡ (0, 1, 0)": [58, 109, 135, 162, 164, 180, 183, 191, 199, 224, 230, 231, 256, 259, 265, 272, 293, 294, 312, 321, 325, 342, 345, 349, 355, 367, 369, 369, 376, 394, 400, 418, 420, 435, 438, 452, 461, 477, 494, 504, 506, 541, 582, 600, 625, 631, 648, 653, 661, 706, 723, 741, 800, 812, 819, 854, 874, 894, 916, 953], "q = (1/2, 1/2, 0)": [99, 112, 119, 129, 162, 199, 200, 211, 228, 230, 235, 240, 252, 259, 271, 275, 281, 292, 298, 309, 334, 336, 338, 347, 354, 361, 367, 373, 382, 390, 390, 409, 428, 442, 443, 452, 477, 481, 484, 500, 511, 526, 596, 605, 617, 642, 642, 655, 662, 676, 728, 740, 805, 807, 836, 865, 877, 888, 925, 928], "q = (0, 0, 1/2)": [124, 124, 133, 133, 167, 167, 215, 215, 234, 234, 249, 249, 259, 259, 278, 278, 306, 306, 314, 314, 318, 318, 327, 327, 357, 357, 377, 377, 393, 393, 412, 412, 428, 428, 447, 447, 498, 498, 508, 508, 558, 558, 604, 604, 607, 607, 629, 629, 658, 658, 695, 695, 811, 811, 855, 855, 867, 867, 967, 967], "q = (1/2, 1/2, 1/2)": [127, 127, 171, 171, 181, 181, 206, 206, 219, 219, 248, 248, 267, 267, 280, 280, 299, 299, 307, 307, 319, 319, 337, 337, 350, 350, 390, 390, 397, 397, 409, 409, 432, 432, 459, 459, 486, 486, 514, 514, 552, 552, 605, 605, 613, 613, 628, 628, 650, 650, 690, 690, 811, 811, 850, 850, 871, 871, 964, 964], "q = (1, 0, 1/2)": [141, 141, 147, 147, 176, 176, 203, 203, 204, 204, 258, 258, 264, 264, 278, 278, 307, 307, 310, 310, 322, 322, 346, 346, 360, 360, 367, 367, 394, 394, 405, 405, 447, 447, 460, 460, 503, 503, 512, 512, 552, 552, 602, 602, 611, 611, 631, 631, 648, 648, 672, 672, 812, 812, 862, 862, 872, 872, 959, 959]}, "dispersion_cm-1": {"(ζ, 0, 0)": {"ζ = 0": [0, 0, 0, 155, 159, 185, 202, 208, 215, 231, 240, 248, 259, 273, 284, 285, 287, 295, 298, 321, 324, 326, 341, 347, 357, 360, 373, 382, 384, 395, 405, 409, 416, 440, 456, 458, 467, 470, 470, 492, 503, 546, 580, 611, 615, 628, 647, 660, 665, 698, 715, 750, 800, 807, 840, 856, 898, 899, 899, 928], "ζ = 1/2*": [71, 87, 130, 159, 167, 185, 189, 209, 225, 234, 238, 244, 250, 267, 268, 275, 286, 289, 300, 321, 323, 334, 340, 346, 356, 358, 368, 376, 382, 384, 397, 401, 415, 445, 447, 457, 471, 479, 482, 499, 509, 561, 578, 595, 623, 636, 641, 653, 657, 697, 725, 742, 805, 807, 838, 865, 869, 902, 917, 926], "ζ = 1": [58, 109, 135, 162, 164, 180, 183, 191, 199, 224, 230, 231, 256, 259, 265, 272, 293, 294, 312, 321, 325, 342, 345, 349, 355, 367, 369, 369, 376, 394, 400, 418, 420, 435, 438, 452, 461, 477, 494, 504, 506, 541, 582, 600, 625, 631, 648, 653, 661, 706, 723, 741, 800, 812, 819, 854, 874, 894, 916, 953]}, "(0, ζ, 0)": {"ζ = 0": [0, 0, 0, 155, 159, 185, 203, 207, 215, 231, 240, 255, 259, 263, 273, 285, 295, 297, 299, 321, 324, 326, 330, 347, 357, 372, 377, 382, 392, 395, 405, 415, 416, 424, 440, 456, 470, 470, 491, 496, 511, 525, 580, 595, 615, 647, 648, 661, 665, 685, 715, 751, 800, 807, 818, 856, 898, 899, 899, 946], "ζ = 1/2*": [49, 69, 126, 138, 167, 174, 192, 203, 204, 231, 246, 246, 247, 260, 268, 274, 284, 291, 313, 319, 323, 336, 346, 347, 358, 371, 372, 381, 388, 389, 399, 415, 422, 432, 447, 452, 459, 463, 493, 503, 509, 532, 592, 602, 619, 621, 650, 661, 666, 691, 721, 746, 800, 810, 818, 857, 877, 904, 908, 950], "ζ = 1": [58, 109, 135, 162, 164, 180, 183, 191, 199, 224, 230, 231, 256, 259, 265, 272, 293, 294, 312, 321, 325, 342, 345, 349, 355, 367, 369, 369, 376, 394, 400, 418, 420, 435, 438, 452, 461, 477, 494, 504, 506, 541, 582, 600, 625, 631, 648, 653, 661, 706, 723, 741, 800, 812, 819, 854, 874, 894, 916, 953]}, "(0, 0, ζ)": {"ζ = 0": [0, 0, 0, 159, 161, 185, 202, 207, 215, 231, 246, 248, 263, 270, 273, 284, 285, 295, 298, 299, 324, 324, 334, 347, 357, 360, 373, 377, 392, 392, 395, 416, 424, 430, 456, 466, 467, 470, 492, 496, 525, 546, 566, 606, 615, 628, 647, 660, 682, 685, 715, 750, 802, 807, 818, 840, 898, 898, 899, 982], "ζ = 1/4*": [73, 74, 157, 159, 166, 168, 186, 213, 217, 224, 239, 247, 266, 274, 276, 287, 288, 305, 305, 305, 319, 321, 339, 349, 351, 356, 363, 373, 393, 397, 403, 425, 426, 430, 449, 457, 473, 490, 502, 503, 540, 545, 567, 599, 621, 622, 640, 645, 674, 687, 693, 723, 805, 812, 829, 848, 884, 888, 928, 981], "ζ = 1/2": [124, 124, 133, 133, 167, 167, 215, 215, 234, 234, 249, 249, 259, 259, 278, 278, 306, 306, 314, 314, 318, 318, 327, 327, 357, 357, 377, 377, 393, 393, 412, 412, 428, 428, 447, 447, 498, 498, 508, 508, 558, 558, 604, 604, 607, 607, 629, 629, 658, 658, 695, 695, 811, 811, 855, 855, 867, 867, 967, 967]}}, "density_of_states": {"bin_width_cm-1": 50, "percent_of_modes": [0, 1, 4, 6, 8, 10, 10, 10, 8, 6, 5, 4, 8, 4, 2, 0, 5, 5, 2, 2]}, "mean_frequency_cm-1": 452, "mean_frequency_by_element_cm-1": {"Sc": 285, "B": 773, "O": 482}, "debye_temperature_of_the_mean_frequency_K": 867, "widest_gap_cm-1": 49, "branch_groups": [{"branches": 52, "range_cm-1": [0, 751], "kinetic_energy_percent": {"O": 63, "Sc": 34}}, {"branches": 8, "range_cm-1": [800, 982], "kinetic_energy_percent": {"B": 58, "O": 40}}], "zero_point_energy_meV_per_atom": 84.1, "vibrational_free_energy_meV_per_atom": {"50 K": 84, "100 K": 83, "200 K": 78, "298 K": 67, "600 K": 0, "1000 K": -141}, "vibrational_entropy_J_per_K_mol_atoms": {"50 K": 0.3, "100 K": 2.2, "200 K": 8.0, "298 K": 13.8, "600 K": 27.8, "1000 K": 39.6}, "isochoric_heat_capacity_J_per_K_mol_atoms": {"50 K": 1.0, "100 K": 4.8, "200 K": 12.4, "298 K": 16.9, "600 K": 22.3, "1000 K": 23.9}, "isochoric_specific_heat_at_298_K_J_per_g_K": 0.701, "mean_on_site_force_constant_N_per_m": {"Sc": 260, "B": 414, "O": 253}, "rms_displacement_along_one_axis_at_298_K_Å": {"Sc": 0.065, "B": 0.065, "O": 0.07}, "rms_displacement_along_one_axis_at_0_K_Å": {"Sc": 0.04, "B": 0.05, "O": 0.052}, "rms_displacement_by_axis_at_298_K_Å": {"Sc": {"a": 0.063, "b": 0.068, "c": 0.063}, "B": {"a": 0.069, "b": 0.065, "c": 0.06}, "O": {"a": 0.071, "b": 0.072, "c": 0.067}}}, "ground_state": {"method": "r²SCAN", "program": "dft", "energy_above_hull_meV_per_atom": 56, "magnetic_order": "none"}, "notes_on_the_results": {"notes": ["The zone's boundary is listed only where a wave doubles the cell. The softest mode there has 61% of its kinetic energy on Sc and 34% on O."]}, "run_times": {"this_property": ["r²SCAN single point, 35 runs (20 atoms, 64 k-points): 15 to 22 s each on 4 vCPUs (AMD EPYC), summing to 12 min.", "r²SCAN single point, 111 runs (40 atoms, 32 k-points): 8 to 24 s each on 16 vCPUs (AMD EPYC), summing to 28 min.", "r²SCAN DFPT permittivity and Born charges with their ground state (20 atoms, 54 k-points, further k-points of its own for the field's response): 23 s on 4 vCPUs (Intel Xeon 6975P-C).", "phonopy, phonon spectrum and thermal properties from given force constants (20 atoms): 10 s on 4 vCPUs (Intel Xeon).", "phonopy, phonon density of states from given force constants (20 atoms): 4 s on 4 vCPUs (Intel Xeon).", "phonopy, phonon dispersion from given force constants (20 atoms): 1 s on 4 vCPUs (Intel Xeon).", "Together these used 8.3 vCPU-hours."]}}